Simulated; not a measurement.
{"formula": "Ho3ReB7", "space_group": "Cmcm", "property": "vacancy", "of": {"defect": "Ho vacancy", "site": ["Ho", "4c", 0, 0.2421, 0.25], "charge": 0}, "method": {"name": "r²SCAN supercell, relaxed in a fixed cell", "program": "our DFT code", "known_error": "In 25 pure metals the vacancy's energy was 0.3 eV from the measured one on average and up to 1.1 eV off; no alloy or metallic compound was checked, and of magnetic compounds only two oxides, whose O vacancies were 0.3 and 0.9 eV too high."}, "notes": ["It is in a ferromagnetic supercell of 66 atoms that repeats every 9.3 Å.", "The 4f electrons of Ho are held in the core, so their moments are left out, and their number can't change beside a vacancy.", "In the compound the chemical potential of Ho is at most its element's, and wherever it is lower, the vacancy costs less by as much.", "An element's sites are numbered in the order in which the structure lists them.", "The values leave out spin–orbit coupling.", "The remaining notes are on the crystal's structure and ground state.", "Ho is calculated as trivalent, with its 4f electrons held in the core, so their moment and levels are left out. Its PAW file is pslibrary's, regenerated with an added f projector that was set by agreement with VASP."], "caution": "The crystal's structure or ground state is in some doubt; see the notes after the results.", "structure": {"cell": {"a": 3.515, "b": 15.692, "c": 9.309}, "sites": [["Ho", "4c", 0, 0.2421, 0.25], ["Ho", "8f", 0, 0.1051, 0.5597], ["Re", "4c", 0, 0.0531, 0.25], ["B", "4c", 0, 0.456, 0.25], ["B", "8f", 0, 0.2727, 0.5342], ["B", "8f", 0, 0.368, 0.6504], ["B", "8f", 0, 0.4797, 0.5955]], "relaxed_in": "r²SCAN", "starting_structure": "a calculated one from the Materials Project"}, "values": {"formation_energy_with_its_atom_put_in_its_element_eV": 5.08, "the_same_with_no_atom_moved_eV": 5.32, "element_as": "hcp Ho (space group P6_3/mmc; taken without spin, though weak 5d moments would lower that metal by about 20 meV per atom in r²SCAN with 4f frozen)", "change_of_net_moment_without_4f_moments_muB": 0.0}, "ground_state": {"method": "r²SCAN", "program": "our DFT code", "energy_above_hull_meV_per_atom": 0, "magnetic_order_without_4f_moments": "ferromagnetic", "kind_of_order_is_decided_in_this_method": false}, "notes_on_the_results": {"notes": ["Of the sites that DFT relaxed, the cheapest is Ho1.", "Relaxing moves the nearest atoms: 10 B by 0.01 Å inwards on average; 1 Re by under 0.01 Å.", "A learned potential (PET-OMat) gave DFT its first guesses, and found no other low minimum by pushing the atoms around this vacancy. Also relaxed: Ho2, 0.22 eV higher (its largest move is B's 0.05 Å). That comparison is only on the relaxation's coarser k-points.", "The remaining notes are on the crystal's structure and ground state.", "The magnetic order is undecided, since the lowest states are too close to rank with confidence. DFT often gives a metal weak moments, outside its 4f shells, that the real one lacks, so this one's may not be real. In the real crystal, ordered 4f spins can induce such weak moments, and set their order.", "A further run with spin–orbit coupling ended with markedly other moments than the ground state's, which may or may not be the coupling's doing."]}, "run_times": {"this_property": ["The learned potential PET-OMat, relaxations of a supercell with a vacancy (65 atoms, 2 defect positions): 47 s on 16 vCPUs (AMD EPYC).", "Our DFT code, r²SCAN relaxation in a fixed cell, 3 runs (3×3×3 k-mesh, spin-polarised): from 2.1 min (65 atoms, 5 steps) to 4.5 min (66 atoms, 5 steps) on 16 vCPUs (Intel Xeon), summing to 9.0 min.", "Our DFT code, r²SCAN single point, 5 runs (spin-polarised): from 44 s (22 atoms, 81 k-points) to 8.0 min (65 atoms, 180 k-points) on 16 vCPUs (Intel Xeon), summing to 17 min.", "Together these used 7.1 vCPU-hours.", "Its runs, timed or not, include those on the perfect crystal, but not any shared ones behind its element's energy."]}}